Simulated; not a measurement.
{"formula": "MnFe4", "space_group": "Fmmm", "property": "magnetic moments under pressure", "method": {"name": "r²SCAN, from cells of slightly less and more volume with the shape and atoms relaxed, at 0 K", "program": "dft", "known_error": "In our tests of r²SCAN on three strongly magnetic metals, the net moment's fall with pressure was within 12% of the measured one in two of them, but three times too small in YFe₂, and in 29 crystals whose d ln m/d ln V was 1 or more, another meta-GGA found no magnetic order in half, and typically differed by a factor of two in the rest."}, "notes": ["The remaining notes are on the crystal's structure and ground state.", "r²SCAN puts the magnetic metals Cr, Fe and Co too low in energy beside many of their compounds, so one that has been made can seem unstable, most of all where that element is among its competing phases.", "r²SCAN can give a metal moments that are too large, or that the real one lacks, and can choose the wrong order."], "structure": {"cell": {"a": 2.98, "b": 4.047, "c": 20.065}, "sites": [["Mn", "4a", 0, 0, 0], ["Fe", "8i", 0, 0, 0.2004], ["Fe", "8i", 0, 0, 0.3979]], "relaxed_in": "r²SCAN", "starting_structure": "a calculated one from the Materials Project"}, "values": {"log_moment_slope_with_log_volume": 1.0, "hydrostatic_bulk_modulus_GPa": 107}, "ground_state": {"method": "r²SCAN", "program": "dft", "energy_above_hull_meV_per_atom": 86, "magnetic_order": "antiferromagnetic"}, "notes_on_the_results": {"notes": ["With 2% less and more volume (steps of 0.02 in ln V), and the shape and atoms relaxed, in the same magnetic order, the pressure changes by +2.24 and −2.03 GPa, which is a bulk modulus of 107 GPa. Each 1% of volume changes a by 0.72%, b by 0.18% and c by 0.10%.", "The integral of the spin density's size, which is 3.03 μB per atom, changes by −2.05% when squeezed and by +1.95% when stretched, so d ln m/d ln V is 1.00."]}, "run_times": {"this_property": ["r²SCAN relaxation in a fixed cell, 8 runs (10 atoms, 800 k-points, spin-polarised): from 32 s (1 step) to 56 s (3 steps) on 16 vCPUs (AMD EPYC), summing to 6.1 min."]}}